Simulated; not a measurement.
{"formula": "Li3Tl2NiO6", "space_group": "C2/m", "property": "relaxed structure and formation energy", "method": {"name": "r²SCAN+U (U = 2.4 eV on Ni)", "program": "our DFT code", "known_error": "On oxides and halides with a U in our tests, it missed measured formation enthalpies by 0.03 eV per atom and volumes by 1% on average. Its competing phases and elements may have used any of our builds. Put on one zero, their energies agreed within 0.13 meV per atom in nine of ten, but about one magnetic run in fifty ended in another state."}, "notes": ["A learned potential took the relaxation's first steps, and DFT finished it. No distortion of lower symmetry was looked for, except any that an order of spins or orbitals brings, so the crystal may be unstable against one.", "The values with spin–orbit coupling rest on a further run, with no atom moved and the spins started along c. All the others leave it out. In our tests on six compounds, our DFT code and VASP differed by 0.01 eV per atom on average in the coupling's effect on the formation energy.", "The hull is built from a list of measured and predicted phases of these elements, in the same method. Most of those were relaxed by a learned potential and then loosely by DFT, which in a few left the potential's cell as it was.", "The energies of the metals with a U, and of O₂, F₂ and Cl₂, each have a shift that is fitted to measured formation enthalpies.", "A label such as Li1 counts that element's sites, in the structure's order.", "The formation energy is relative to bcc Li, hcp Tl, Ni's fitted energy and O₂'s fitted energy.", "Our list of phases has no other structure of this formula, so none was compared.", "Its gap is called direct or indirect in the zone of the magnetic cell, which is twice as large as the crystal's primitive cell and folds its bands.", "In our tests on oxides, the gap in r²SCAN with a U missed measured ones by 0.5 eV on average, and was about as often too wide as too narrow.", "r²SCAN+U can choose the wrong magnetic order, or give one to a crystal that really has none."], "caution": "Some of these results are doubtful; see the notes after them.", "structure": {"cell": {"a": 5.41, "b": 9.812, "c": 5.117, "beta": 107.11}, "sites": [["Li", "2a", 0, 0, 0], ["Li", "4g", 0, 0.3687, 0], ["Tl", "4h", 0, 0.1707, 0.5], ["Ni", "2d", 0, 0.5, 0.5], ["O", "4i", 0.2829, 0, 0.7283], ["O", "8j", 0.225, 0.3533, 0.7426]], "relaxed_in": "r²SCAN+U (U = 2.4 eV on Ni)", "before_relaxation": {"source": "a calculated one from the Alexandria database", "space_group": "C2/m", "cell": {"a": 5.485, "b": 9.883, "c": 5.217, "beta": 107.38}, "sites": [["Li", "2a", 0, 0, 0], ["Li", "4g", 0, 0.365, 0], ["Tl", "4h", 0, 0.1707, 0.5], ["Ni", "2d", 0, 0.5, 0.5], ["O", "4i", 0.2833, 0, 0.7279], ["O", "8j", 0.227, 0.3525, 0.744]]}}, "values": {"formation_energy_eV_per_atom": -1.338, "energy_above_hull_meV_per_atom": 68, "band_gap_eV": 0.64, "gap_is_direct": false, "least_direct_gap_eV": 0.83, "density_g_per_cm3": 7.48, "volume_Å3_per_atom": 10.82, "magnetic_order": "antiferromagnetic", "kind_of_order_is_decided_in_this_method": true, "net_moment_μB_per_formula_unit": 0.0, "formation_energy_with_spin_orbit_eV_per_atom": -1.323, "band_gap_with_spin_orbit_eV": 0.64, "dimensions_of_bonding": 3, "is_polar": false, "nearest_neighbours_Å": {"Ni–O": 1.88, "Li–O": 2.0, "Tl–O": 2.21}, "neighbours": {"Li1": "6 O (4 at 2.21 and 2 at 2.35 Å) [LiO₆ octahedron, angles 81 to 99°]", "Li2": "6 O (2 at 2.00, 2 at 2.05 and 2 at 2.75 Å) and 1 Li at 2.58 Å [LiO₆ octahedron, uneven bonds, angles 75 to 100°]", "Tl": "6 O (2 at 2.21, 2 at 2.31 and 2 at 2.34 Å) [TlO₆ octahedron, angles 76 to 97°]", "Ni": "6 O (2 at 1.88 and 4 at 2.05 Å) [NiO₆ octahedron]", "O1": "1 Ni at 1.88 Å, 3 Li (2 at 2.00 and 1 at 2.35 Å) and 2 Tl at 2.34 Å", "O2": "3 Li (1 at 2.05, 1 at 2.21 and 1 at 2.75 Å), 1 Ni at 2.05 Å and 2 Tl at 2.21 and 2.31 Å"}, "shortest_distances_of_other_pairs_Å": {"Li–Ni": 2.86, "Li–Tl": 3.06, "Tl–Tl": 3.12, "Tl–Ni": 3.18}, "lowest_mixture_of_other_formulas": [{"formula": "LiTlO2", "space_group": "P4/nmm", "share_of_atoms": 0.667, "formation_energy_eV_per_atom": -1.353, "structure_is_from": "our own calculations"}, {"formula": "Li2NiO3", "space_group": "C2/m", "share_of_atoms": 0.25, "formation_energy_eV_per_atom": -1.604, "structure_is_from": "the Materials Project"}, {"formula": "NiO", "space_group": "Fm-3m", "share_of_atoms": 0.083, "formation_energy_eV_per_atom": -1.234, "structure_is_from": "the Materials Project"}], "energy_above_that_mixture_meV_per_atom": 68}, "notes_on_the_results": {"notes": ["Through its 6 O, each Li shares edges with 6 Li, 4 Tl and 2 Ni, and corners with 4 Tl and 2 Ni. Through its 6 O, Tl shares edges with 6 Li, 3 Tl and 3 Ni, and corners with 6 Li. Through its 6 O, Ni shares edges with 6 Li and 6 Tl, and corners with 6 Li.", "Occupations of the d shells' natural orbitals, out of 1 for each spin, with U = 2.4 eV on Ni: Ni, majority 1.00 × 2, 0.99 × 2, 0.61 and minority 1.00, 0.99 × 2, 0.35, 0.24.", "The electrons with a U may settle in several states, and this is the lowest that a search found in this cell."]}, "run_times": {"relaxation_and_ground_state": ["The learned potential PET-OMat, first guess at the structure, which DFT may not use (12 atoms): 8 s on 4 vCPUs (AMD EPYC).", "Our DFT code, r²SCAN+U single point, 15 runs: from 10 s (12 atoms, 135 k-points, light settings) to 33 s (12 atoms, 80 k-points, spin-polarised) on 4 vCPUs (Intel Xeon), summing to 4.5 min.", "Our DFT code, r²SCAN+U single point, 8 runs (spin-polarised): from 5 s (24 atoms, 80 k-points, light settings) to 21 s (12 atoms, 288 k-points) on 16 vCPUs, summing to 1.7 min.", "Our DFT code, r²SCAN+U search for the lowest filling of the orbitals, 3 runs (spin-polarised, light settings): from 10 s to 15 s (both of those: 12 atoms, 3×3×3 k-mesh) on 4 vCPUs (Intel Xeon), summing to 38 s.", "Our DFT code, r²SCAN+U relaxation (12 atoms, 135 k-points, spin-polarised, 8 steps): 15 s on 16 vCPUs (AMD EPYC).", "Our DFT code, r²SCAN+U single point with band energies, 4 runs (24 atoms, spin-polarised): from 8 s (48 k-points, bands at 13 k-points) to 19 s (144 k-points, bands at 161 k-points) on 16 vCPUs, summing to 55 s.", "Our DFT code, r²SCAN+U+SOC single point with band energies (24 atoms, 48 k-points, bands at 13 k-points): 16 s on 16 vCPUs (AMD EPYC).", "Together these used 71 vCPU-minutes."]}}